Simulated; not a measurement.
{"formula": "AmPd2Pt3", "space_group": "P6/mmm", "property": "barrier to an atom's migration", "of": {"atom": "Pt", "mechanism": "vacancy", "path": "the easiest"}, "method": {"name": "a search for hops in the learned potential PET-MAD, which gave no path to be calculated in r²SCAN", "program": "UPET 0.3.1 and ASE 3.30", "known_error": "For vacancies in eight pure metals in our tests, plain r²SCAN missed measured barriers by 0.12 eV on average."}, "notes": ["The values leave out spin–orbit coupling.", "The remaining notes are on the crystal's structure and ground state.", "Nearly all the compounds of Am from which the hull is built are copies of like elements' compounds, so a missing competing phase is likelier than usual.", "A partly filled 5f shell has several states in r²SCAN, and a calculation can end in one that is up to 0.1 eV per atom above the lowest, with another gap and another ranking of the magnetic orders. In our tests, r²SCAN's volumes for metals with moments on americium ran from 4 to 15% too large. In our tests against measurement, r²SCAN bound trivalent americium too weakly, by about 0.8 eV for each Am atom, and tetravalent by 0.4. So it can make americium divalent where it really isn't.", "The ground state's moments on americium are the spins alone, without the orbital moments that spin–orbit coupling brings. In trivalent americium, the usual kind, the orbital moment cancels the spin, so americium may really have no moment.", "DFT can miss strong correlation in the 5f bands of americium, so the real states at the Fermi level may be quite different.", "r²SCAN can give a metal moments that are too large, or that the real one lacks, and can choose the wrong order."], "values": {"barrier_eV": null}, "structure": {"cell": {"a": 5.345, "c": 4.421}, "sites": [["Am", "1a", 0, 0, 0], ["Pd", "2c", "1/3", "2/3", 0], ["Pt", "3g", 0.5, 0, 0.5]], "relaxed_in": "r²SCAN", "starting_structure": "a guess, made by putting other elements into another crystal's structure, with its cell estimated from like compounds, by learned potentials and a fit to DFT's volumes"}, "ground_state": {"method": "r²SCAN", "program": "dft", "energy_above_hull_meV_per_atom": 0, "magnetic_order": "antiferromagnetic"}, "notes_on_the_results": {"notes": ["No barrier is given, since the perfect crystal is unstable in the learned potential PET-MAD: relaxed from small random shifts, its atoms end up to 1.0 Å from their sites, and its energy falls by 68 meV per atom, which is too far for the search to follow hops between those sites. That rests on structures that the potential relaxed and DFT didn't.", "PET-MAD learned from calculations without spin, so its routes and energies leave out the effect of any moments.", "Only PET-MAD knows all of this crystal's elements, and by itself it can be far off for such open shells: in our tests its volumes were typically 14% under DFT's, and sometimes over 34% off.", "No second potential knows these elements, so none checks the first."]}, "run_times": {"this_property": ["The learned potential PET-MAD, relaxations and nudged elastic bands for a vacancy's hops, unfinished (95 atoms): 45 s on 16 vCPUs (Intel Xeon)."]}}